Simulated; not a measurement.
{"formula": "K5ScO4", "space_group": "Pmmn", "property": "relaxed structure and formation energy", "method": {"name": "r²SCAN", "program": "dft", "known_error": "On oxides and halides in our tests, it missed measured formation enthalpies by 0.07 eV per atom and volumes by 1% on average. Its competing phases and elements may have used any of our builds. Put on one zero, their energies agreed within 0.13 meV per atom in nine of ten, but about one magnetic run in fifty ended in another state."}, "notes": ["A learned potential took the relaxation's first steps, and DFT finished it. No distortion of lower symmetry was looked for, except any that an order of spins or orbitals brings, so the crystal may be unstable against one.", "The hull is built from a list of measured and predicted phases of these elements, in the same method. Most of those were relaxed by a learned potential and then loosely by DFT, which in a few left the potential's cell as it was.", "In our tests the cohesive energies of 22 transition metals missed by 0.4 eV per atom on average, and a compound carries its elements' errors in proportion.", "A label such as K1 counts that element's sites, in the structure's order.", "The formation energy is relative to bcc K, hcp Sc (ferromagnetic in r²SCAN, unlike the real metal; the moments lower that metal by about 40 meV per Sc atom) and O₂ molecules.", "The gap in r²SCAN is typically 20 to 30% too narrow, by our tests."], "values": {"formation_energy_eV_per_atom": -1.928, "energy_above_hull_meV_per_atom": 14, "cohesive_energy_eV_per_atom": 3.89, "band_gap_eV": 2.67, "gap_is_direct": true, "least_direct_gap_eV": 2.67, "density_g_per_cm3": 2.44, "volume_Å3_per_atom": 20.69, "magnetic_order": "none", "dimensions_of_bonding": 3, "is_polar": false, "nearest_neighbours_Å": {"Sc–O": 2.01, "K–O": 2.65}, "neighbours": {"K1": "4 O (2 at 2.67 and 2 at 2.78 Å) [KO₄ tetrahedron, angles 104 to 125°]", "K2": "4 O at 2.65 to 2.73 Å [KO₄, with angles of 73 to 131°]", "Sc": "4 O (2 at 2.01 and 2 at 2.02 Å) [ScO₄ tetrahedron, angles 106 to 116°]", "O1": "1 Sc at 2.02 Å and 5 K (2 at 2.65, 2 at 2.67 and 1 at 2.78 Å)", "O2": "1 Sc at 2.01 Å and 5 K (1 at 2.67, 2 at 2.71 and 2 at 2.73 Å)"}, "shortest_distances_of_other_pairs_Å": {"K–K": 3.14, "K–Sc": 3.36}, "lowest_mixture_of_other_formulas": [{"formula": "K14Sc4O13", "space_group": "P2_1/c", "share_of_atoms": 0.775, "formation_energy_eV_per_atom": -2.158, "structure_is_by_analogy": true}, {"formula": "K2O", "space_group": "Fm-3m", "share_of_atoms": 0.225, "formation_energy_eV_per_atom": -1.167, "structure_is_from": "the Materials Project"}], "energy_above_that_mixture_meV_per_atom": 8}, "structure": {"origin_choice": 2, "cell": {"a": 8.004, "b": 8.34, "c": 6.2}, "sites": [["K", "2a", 0.25, 0.25, 0.1679], ["K", "8g", 0.0147, 0.5604, 0.2605], ["Sc", "2b", 0.25, 0.75, 0.7857], ["O", "4e", 0.25, 0.546, 0.9602], ["O", "4f", 0.5372, 0.25, 0.3856]], "relaxed_in": "r²SCAN", "before_relaxation": {"source": "a calculated one from the Alexandria database", "space_group": "Pmmn", "origin_choice": 2, "cell": {"a": 8.074, "b": 8.493, "c": 6.277}, "sites": [["K", "2a", 0.25, 0.25, 0.1715], ["K", "8g", 0.0132, 0.5604, 0.2597], ["Sc", "2b", 0.25, 0.75, 0.7865], ["O", "4e", 0.25, 0.5478, 0.9604], ["O", "4f", 0.5377, 0.25, 0.3856]]}}, "notes_on_the_results": {"notes": ["The crystal lies 14 meV per atom above another structure of this formula, one built by analogy with a form of K₅FeO₄, in space group Pbca. That structure has a formation energy of −1.942 eV per atom and 20.0 Å³ per atom, and is listed with 80 atoms in its primitive cell. On its own mesh of k-points, that structure's gap is 3.1 eV in r²SCAN.", "The relaxed crystal is itself among the listed phases, one from Alexandria.", "No moments survive from a start with parallel spins.", "The band gap is direct, at Γ."]}, "run_times": {"relaxation_and_ground_state": ["The learned potential PET-MAD, first guess at the structure, which DFT may not use (20 atoms): 11 s on 4 vCPUs (Intel Xeon).", "r²SCAN single point, 2 runs (20 atoms): 24 s (96 k-points) and 40 s (24 k-points, spin-polarised) on 4 vCPUs (Intel Xeon).", "r²SCAN relaxation (20 atoms, 24 k-points, 4 steps): 19 s on 4 vCPUs (Intel Xeon 6975P-C).", "r²SCAN single point with band energies (20 atoms, 24 k-points, bands at 35 k-points): 32 s on 4 vCPUs (Intel Xeon Platinum 8488C).", "r²SCAN single point with band energies (20 atoms, 24 k-points, bands at 4 k-points): 4 s on 16 vCPUs (AMD EPYC).", "Together these used 9.5 vCPU-minutes."]}}